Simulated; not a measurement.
{"formula": "BaAg2SnSe3S", "space_group": "P1", "property": "second-order optical susceptibility", "method": {"name": "r²SCAN perturbation theory to third order, for the electrons at low frequency with the ions held, on the structure from r²SCAN+rVV10", "program": "The DFT code, with our own scripts for the figures over directions", "known_error": "In our tests on CdTe, ZnGeP₂, GaAs and ZnO, whose gaps in r²SCAN are under 1.5 eV, the largest entries were 1.2, 1.2, 1.35 and 3.2 times those measured with infrared light (ZnO's by Zu et al., arXiv:2304.14532), and a smaller entry was far rougher."}, "notes": ["The response has local fields but no excitons, and keeps r²SCAN's own gap, which is about 0.5 eV on its k-mesh, though a mesh can miss the band edges.", "d is half of χ⁽²⁾, in Voigt's notation with x along a and y in the plane of a and b. Symmetry, and Kleinman's at low frequency, gives the entries that aren't listed, and all change sign in the inverted crystal.", "A powder's d is Kurtz and Perry's root mean square over orientations, which ignores phase matching. The largest d is a size, without its sign.", "Where a cation has a lone pair, as Pb, Bi and Sn can, r²SCAN can greatly overstate the polar distortion, as it did in PbTiO₃ and Sn₂P₂S₆.", "The values leave out spin–orbit coupling.", "The remaining notes are on the crystal's structure and ground state.", "r²SCAN+rVV10 puts Cu's and Ag's filled d levels too high, so such a compound's gap is typically 0.6 to 1.1 eV too narrow, and can close."], "structure": {"cell": {"a": 6.548, "b": 6.554, "c": 6.588, "alpha": 114.93, "beta": 111.56, "gamma": 101.66}, "sites": [["Ag", "1a", 0, 0, 0], ["Ag", "1a", 0.3433, 0.345, 0.9649], ["Ba", "1a", 0.679, 0.1716, 0.4743], ["Sn", "1a", 0.172, 0.6846, 0.4747], ["Se", "1a", 0.2008, 0.7072, 0.8784], ["Se", "1a", 0.5437, 0.6413, 0.4636], ["Se", "1a", 0.8009, 0.3023, 0.0711], ["S", "1a", 0.156, 0.0539, 0.4882]], "relaxed_in": "r²SCAN+rVV10", "starting_structure": "a calculated one from the Open Quantum Materials Database"}, "values": {"powder_d_pm_per_V": 15.2, "largest_d_with_pump_and_harmonic_polarised_alike_pm_per_V": 23.7, "light_polarised_for_that_d": "at θ = 33° from z and φ = 53° from x", "d_pm_per_V": {"d11": 19.6, "d23": -17.3, "d22": 10.7, "d12": -6.9, "d33": -6.32, "d32": 5.54, "d13": -5.01, "d31": -3.75, "d14": -3.03, "d16": -2.37}, "refractive_indices_for_light_polarised": {"at θ = 89° from z and φ = −128° from x": 2.471, "at θ = 49° from z and φ = −37° from x": 2.649, "at θ = 41° from z and φ = 141° from x": 2.757}, "miller_ratio_pm_per_V": 0.074}, "ground_state": {"method": "r²SCAN+rVV10", "program": "dft", "energy_above_hull_meV_per_atom": 4, "magnetic_order": "none"}, "notes_on_the_results": {"notes": ["Miller's ratio is the powder's d over the cube of the mean linear susceptibility. The run bounds its own numerical error at 0.01 pm/V in an entry of d."]}, "run_times": {"this_property": ["r²SCAN DFPT Raman tensors and χ⁽²⁾ with their ground state (8 atoms, 4×4×4 k-mesh, 7×7×7 k-mesh for the density and further k-points of its own for the field's response): 24 min on 16 vCPUs (AMD EPYC)."]}}